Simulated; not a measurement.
{"formula": "Sr3Fe3SbSi2O14", "space_group": "P321", "property": "surface energy and band edges", "of": {"face": "(1 0 -1 1)", "terminations": ["SrO, with FeO2 at 0.25 Å beneath it as cut", "O, with Fe at 0.46 Å beneath it as cut"]}, "method": {"name": "r²SCAN+U (U = 2.5 eV on Fe) on a slab", "program": "dft"}, "notes": ["The cut breaks 12.2 Sr–O (2.52 to 2.95 Å), 2.7 Fe–O (1.87 Å), 1.4 Sb–O (1.98 Å) and 1.4 Si–O (1.65 Å) bonds per nm², for the two new faces together.", "The slab's two sides differ, so its energy and stress are their means, and any pair of numbers is in the order of the terminations.", "With a U, the d or f electrons at a face may have several states, and no other was sought.", "The slab is bare and stoichiometric. A learned potential (PET-OMat) chose its cut.", "The values leave out spin–orbit coupling.", "The remaining notes are on the crystal's structure and ground state.", "In our tests on oxides, the gap in r²SCAN with a U missed measured ones by 0.5 eV on average, and was about as often too wide as too narrow.", "r²SCAN+U can choose the wrong magnetic order, or give one to a crystal that really has none."], "caution": "Some of these results are doubtful; see the notes after them.", "values": {"mean_surface_energy_J_per_m2": null, "ionisation_energy_eV": null, "electron_affinity_eV": null}, "structure": {"cell": {"a": 8.329, "c": 5.166}, "sites": [["Sr", "3e", 0.4324, 0, 0], ["Fe", "3f", 0.7515, 0, 0.5], ["Sb", "1a", 0, 0, 0], ["Si", "2d", "1/3", "2/3", 0.4628], ["O", "2d", "1/3", "2/3", 0.7726], ["O", "6g", 0.0888, 0.2201, 0.7731], ["O", "6g", 0.168, 0.6932, 0.3315]], "relaxed_in": "r²SCAN+U (U = 2.5 eV on Fe)", "starting_structure": "a calculated one from the Materials Cloud three-dimensional crystals database, as copied in the data set Massive Atomic Diversity", "slab": {"atoms": 115, "thickness_A": 21.0, "surface_cell": {"a": 8.33, "b": 9.8, "gamma": 64.9}}}, "ground_state": {"method": "r²SCAN+U", "program": "dft", "energy_above_hull_meV_per_atom": 0, "magnetic_order": "ferrimagnetic", "kind_of_order_is_decided_in_this_method": false}, "notes_on_the_results": {"notes": ["As cut, the slab has an electric field inside, from a polar cut or from charge that passes between its sides, and it wasn't relaxed. Another termination of this face needn't have one. Such a field tilts a slab's levels, and makes its energy depend on its thickness. So its figures are unreliable, and none is given as a value.", "The remaining notes are on the crystal's structure and ground state.", "The magnetic order is undecided, since most of the net moment is that of Fe spins, alone or in chains or layers, on which the other spins' couplings largely cancel, and no order was obtained that differs only in that these alternate.", "A non-collinear magnetic order, of which none was calculated, is likely to be lower."], "on_the_method": {"known_error": "None applies, since it gives no value."}}, "run_times": {"this_property": ["The learned potential PET-OMat, first guess at the structure, which DFT may not use (23 atoms): 8 s on 4 vCPUs (Intel Xeon).", "The learned potential PET-OMat, screening and relaxations of candidate slabs, 4 runs: from 96 s (at most 96 atoms, 1 face) to 5.9 min (at most 96 atoms, 9 faces) on 16 vCPUs (Intel Xeon), summing to 13 min.", "r²SCAN+U relaxation in a fixed cell, 5 runs (spin-polarised, cell with vacuum): from 2.3 min (46 atoms, 8 k-points, 7 steps) to 19 min (115 atoms, 9 k-points, 8 steps) on 16 vCPUs (AMD EPYC), summing to 48 min.", "r²SCAN+U relaxation in a fixed cell, 2 runs (115 atoms, 20 k-points, spin-polarised, cell with vacuum): 17 min (6 steps) and 19 min (5 steps) on 32 vCPUs (AMD EPYC).", "r²SCAN+U single point, 14 runs (spin-polarised): from 14 s (23 atoms, 54 k-points) to 9.7 min (115 atoms, 9 k-points, cell with vacuum) on 16 vCPUs (AMD EPYC), summing to 45 min.", "r²SCAN+U single point, 5 runs (115 atoms, 42 k-points, spin-polarised, cell with vacuum): 17 to 22 min each on 32 vCPUs, summing to 99 min.", "r²SCAN+U single point with band energies, 2 runs (115 atoms, 42 k-points, bands at 17 k-points, spin-polarised, cell with vacuum): 22 min each on 32 vCPUs (AMD EPYC).", "r²SCAN+U single point with band energies (23 atoms, 36 k-points, bands at 1 k-point, spin-polarised): 18 s on 16 vCPUs (AMD EPYC).", "HSE06 single point with band energies (23 atoms, 36 k-points, bands at 4 k-points, spin-polarised): 2.4 min on 16 vCPUs (AMD EPYC).", "HSE06 single point (69 atoms, 9 k-points, spin-polarised, cell with vacuum): 15 min on 16 vCPUs (AMD EPYC).", "Together these used 128 vCPU-hours.", "These runs were for 4 cuts of its faces together."]}}